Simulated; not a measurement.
{"film": "amorphous In–Zn oxide (In:Zn = 5:1)", "defect": "one added H", "method": "Plane-wave PAW DFT in VASP 6.6.1, with the potentials In_d, Ga_d_GW, Zn, O and H, at 450 eV, in a periodic amorphous cell of about 72 metal atoms, made self-consistent at the one k-point (¼, ¼, ¼). Each run begins with a rough one in PBEsol, which in a charged cell gives a BRMIX warning, as it starts from neutral atoms. Every run is a single point at a structure that r²SCAN relaxed in our DFT code, in a cell that a learned potential had quenched. A defect's structure is a minimum from a search about one site. It needn't be the lowest there, nor its charge the stable one. The cell has one defect for about 100 O, and a uniform background cancels any charge. Its O are matched to the perfect film's by the least movement, which also names any vacant site, and a distance from the defect is from the nearest of that site and its H. r²SCAN and LAK are meta-GGAs, and HSE06 is a screened hybrid. A shift is a core electron's binding energy, as XPS sees it, less its element's mean in the perfect cell. An initial-state shift has no hole, and is that of the depth of r²SCAN's 1s level, for the metals too. A shift with the hole comes from the cost in total energy of taking an electron from one atom's O 1s, In 3d, Ga 2p or Zn 2p shell and out of the cell, while the valence electrons relax, without spin, and the atoms and the other core electrons are held. That cost less the 1s level's depth is set against its mean over eight O, or two atoms of that metal, drawn at random from the perfect cell, and the difference is added to the initial-state shift. A defect's cell is aligned with the perfect one on the levels of the half of the atoms that lie furthest from the defect. The atoms described are any hydroxyl's O, the nearest metal to any H on metal and, where electrons are trapped, the nearby metal or pair of metals whose spheres gain most s electrons in r²SCAN. Beside an H, those must also match the metals that hold the electrons in our DFT code. If that leaves no O or no metal, the most changed one is added, which is that within 4 Å whose 1s level the defect moves most, up or down. In, Ga and Zn count as bonded to O within 2.65, 2.35 and 2.5 Å, and to H within 2.45, 2.2 and 2.25, and H to O within 1.3.", "film's_making": "The film is modelled by 7 cubic, periodic and stoichiometric cells of 174 atoms, with no surface and no hydrogen of their own. A learned potential cooled each from a melt, at 30 K/ps from 1,900 to 700 K, at no pressure. Most compositions were cooled more slowly, but those like this one then tend to crystallise. 1 more of this film's cells was dropped for beginning to crystallise. r²SCAN relaxed the cells to zero pressure, though a cube keeps a shear stress of about 1 GPa, and aged them: it put a vacancy (neutral, and +2) or a proton at each O, or a hydride beside each metal atom, relaxed, undid that and relaxed again, and kept any form that was over 0.04 eV lower with no O–O or metal–metal bond. A wider search can still find lower ones. A sputtered or ALD film isn't made so, and its structure may differ.", "known_errors": "An initial-state shift can have the wrong sign beside a defect: in our first 450 or so defects, r²SCAN's hole added 0.4 to 1.0 eV at a hydroxyl, and took 0.3 to 1.0 eV from a metal with trapped electrons, 0.2 ± 0.1 from a hydride's metal and 0.1 ± 0.2 from an O beside a vacancy. Beside a charged defect that was alone, with no free carriers, the shifts would be roughly 0.2 eV higher for each positive charge and lower for each negative one, which can be 100% of them, and that isn't added. The few drawn atoms leave the zero of the shifts with a hole unsure by about 0.04 eV, or 8% of a shift of 0.5 eV. In five defects' cells, a cutoff of 600 eV or four k-points moved r²SCAN's shifts by at most 0.01 eV, or 2% of their mean size. Between gases, such shifts were within about 5% of those of PySCF with all electrons, though each metal had only two or three gases. No larger cell was tried, and no second code has repeated a film.", "lab_check": "Against hydroxyls' measured O 1s shifts in eight crystalline hydroxides and oxyhydroxides, r²SCAN's were 14% (0.16 eV) off on average, mostly too small, which passes our bar of 25%. LAK's and HSE06's were 12% off. In amorphous InGaZnO₄, ZnGa₂O₄ and ZnAl₂O₄, seven separations of O 1s from a metal's line, less the same in that metal's own oxide, were 92% (0.23 eV) off in r²SCAN, which misses that bar, though the sources themselves scatter by 0.1 to 0.3 eV. The shifts of metal–metal bonds in GaSe and InSe had the right sign and were 33% too small, but are too few for a test. No shift at a vacancy or a hydride was checked.", "series": "XPS shifts: added H atoms in amorphous In–Zn oxide (In:Zn = 5:1)", "cell": {"name": "cell 4, site 150", "atoms_with_no_defect": "In60 Zn12 O102", "side_Å": 13.25, "film's_density_g/cm³": 6.63}, "charge": "−1", "hydrogen_is": "a hydroxyl", "atoms_within_4_Å_of_the_defect_or_described_below,_by_their_numbers_in_this_cell,_xyz_in_Å": "H 174: 0.00 0.00 0.00; O 150: -0.11 -0.77 0.59; O 155: 1.19 1.77 -0.80; Zn 65: -0.23 2.55 0.15; In 42: 1.99 -1.39 0.92; In 1: -1.33 -2.17 -0.75; O 105: -1.04 1.75 1.83; O 129: 2.00 0.59 1.79; In 23: 0.13 0.23 2.76; In 51: 0.72 -1.10 -2.47; O 167: -2.74 -0.50 -0.47; O 82: -2.00 2.21 -0.86; In 8: -2.87 1.15 0.93; O 130: 0.79 -1.89 2.77; In 2: -2.50 0.61 -2.30; In 27: 3.09 1.64 0.34; O 80: 3.57 -0.51 -0.25; O 111: -0.89 -0.12 -3.52", "about_this_form": ["In r²SCAN this form's highest filled level lies over the conduction edge or within 0.3 eV of it, so in a larger cell the band may take its electrons.", "Its H is bonded as at charge +1, and metals nearby trap the two further electrons. Except in Ga-rich films with no In, such forms nearly always lie over their site's form at +1 in HSE06, even with the Fermi level at the conduction edge.", "The film doesn't go back once this defect is undone, so its changes include a lasting rearrangement."], "atoms": [{"line": "O 1s of atom 150", "is": "a hydroxyl's O", "neighbours_(and_how_many_O_each_metal_has)": "In at 2.22 Å (6 O), In at 2.29 Å (5 O), In at 2.40 Å (6 O); H at 0.972 Å", "from_the_defect_Å": 0.97, "in_the_perfect_film": "In at 2.02 Å (4 O), In at 2.05 Å (5 O), In at 2.10 Å (6 O)", "moved_from_there_Å": 1.44, "initial-state_shift_in_r²SCAN_eV": 0.81, "of_which_the_change_from_the_perfect_film_eV": 0.8, "shift_with_the_hole_eV": {"r²SCAN": 1.31, "LAK": 1.4, "HSE06": 1.27}}, {"line": "In 3d of atom 51", "is": "a metal with a share of the trapped electrons", "neighbours": "O at 2.02, 2.16 and 2.29 Å; nearest metal In at 2.89 Å", "from_the_defect_Å": 2.79, "in_the_perfect_film": "O at 2.00, 2.02, 2.06 and 2.13 Å; nearest metal Zn at 3.27 Å", "moved_from_there_Å": 0.24, "s_electrons_gained_in_r²SCAN": 0.18, "initial-state_shift_in_r²SCAN_eV": 0.51, "of_which_the_change_from_the_perfect_film_eV": 0.33, "shift_with_the_hole_eV": {"r²SCAN": -0.26, "LAK": -0.31, "HSE06": -0.29}}], "other_atoms_within_4_Å": {"columns": "the atom (and its neighbours), its distance from the defect in Å, its initial-state shift in r²SCAN, and the change in that from the perfect film, in eV", "rows": ["O 155 (In2Zn) 2.27 -0.11 0.36", "Zn 65 (4 O) 2.57 -0.04 0.24", "In 42 (6 O) 2.60 -0.11 0.26", "In 1 (5 O) 2.65 0.17 0.31", "O 105 (In3Zn) 2.74 0.48 -0.10", "O 129 (In3) 2.75 -0.90 -0.16", "In 23 (6 O, was 5 O) 2.77 -0.18 -0.15", "O 167 (In4) 2.82 -0.06 -0.20", "O 82 (In3Zn) 3.10 0.30 -0.04", "In 8 (5 O) 3.22 0.04 -0.03", "O 130 (In4) 3.44 -0.19 -0.73", "In 2 (6 O) 3.45 0.21 -0.07", "In 27 (6 O) 3.51 -0.32 0.01", "O 80 (In4) 3.62 -0.18 0.04", "O 111 (In4) 3.64 0.24 -0.24"]}, "initial-state_shifts_in_r²SCAN_of_the_cell's_101_O_other_than_a_hydroxyl's": {"mean_change_from_the_perfect_film_of_the_8_within_4_Å_eV": -0.13, "greatest_eV": {"here": 0.66, "at_the_same_sites_in_the_perfect_film": 0.88}, "number_over_+0.8_eV": {"here": 0, "at_the_same_sites_in_the_perfect_film": 1}}, "rough_addition_to_the_shifts_beside_the_defect_if_it_were_alone,_with_no_background_or_free_carriers,_as_a_point_charge_in_the_film's_calculated_static_permittivity_eV": -0.17, "mean_seconds_for_one_hole_on_16_vCPUs,_with_the_last_two_starting_from_r²SCAN's_orbitals": {"the start in PBEsol": 255, "r²SCAN": 422, "LAK": 696, "HSE06": 2967}, "run_times": ["r²SCAN ground state, with core levels and field gradients, in VASP, 2 runs (174 to 175 atoms): 573 to 678 s each on 16 vCPUs (AMD EPYC, Intel Xeon).", "single points with a core hole in r²SCAN, then LAK, then HSE06, in VASP, 2 runs (175 atoms): 4,195 to 4,490 s each on 16 vCPUs (AMD EPYC).", "LAK ground state, with core levels and field gradients, in VASP (175 atoms): 949 s on 16 vCPUs (AMD EPYC).", "HSE06 ground state, with core levels and field gradients, in VASP (175 atoms): 2,362 s on 16 vCPUs (Intel Xeon)."]}